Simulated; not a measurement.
{"material": "amorphous SiO₂/largely crystalline HfO₂ with an oxide layer of 75% U and 25% Al", "family": "dipole layers between amorphous silica and largely crystalline hafnia", "design": {"dopant": "U", "codopant": "Al", "share": 25}, "added_cations_1e14_per_cm2": {"Al": 1.81, "U": 5.44}, "method": "Learned potentials made this structure. NEP89 quenched the two films, and PET-MAD relaxed them, and then, with every mass set to 25 u, melted the middle of the stack at 5000 K, held it at 3200 K for 4.5 ps, cooled it to 1400 K in 9 ps and then to 100 K, and relaxed it. r²SCAN at 500 eV (PAW, Γ point, dipole correction) then relaxed it for up to 12 steps, towards 0.12 eV/Å. Atoms tagged 0 stayed where the potentials put them, and those tagged 2 moved as one body. The undoped stacks' and crystalline oxides' values were calculated beforehand in the DFT code, with the same PAW files. A threshold shift is the vacuum step of a blank, which is the same stack with a layer of HfO₂, less this stack's.", "check_against_measurements": "This method missed its check: for six elements, differences between mean shifts were 0.32 V off, where 0.25 was allowed and predicting no change gives 0.44. That supports a large change's direction, and not its size. The other quantities are unchecked. Measured with Al alone, in other stacks: +40 mV for each 10¹⁴/cm² (Suarez-Segovia et al., IEEE Electron Device Letters), and +0.12 V for 0.56 nm of its oxide (Zheng et al., IEEE Transactions on Electron Devices, 2022). No measured shift was compared for U.", "limits": "There is no silicon channel, gate metal or fixed charge, and the layer was put at the interface by hand. The potentials have no explicit long-range electrostatics. PET-MAD's energies favour large dipoles more than r²SCAN's do, so it probably exaggerates differences between layers. The slab's free faces can set its gap. The melt's height is fixed by an assumed volume for each oxide, which the added thickness mostly repeats.", "note": "This is one small glass. Its step scatters from glass to glass by 0.6 to 1.2 V, depending on the layer, so only the mean of many is a prediction. A state's shares are as the DFT code divides it among the atoms, and another division would give other shares.", "zero_of_the_shifts": "The blank only adds HfO₂ to HfO₂, which should shift nothing, yet its vacuum step lies 0.26 ± 0.05 V from that of the stack with no layer, for an unknown cause. So the zero of these shifts is unsure by about that much, and those from the blank were mostly more negative than the measured ones. This layer's mean shift is negative from the blank and positive from the stack with no layer, so the calculation doesn't show which way it moves a threshold.", "threshold_shift_of_all_cells_V": {"mean": -0.113, "standard_error": 0.063, "cells": 118, "mean_from_the_stack_with_no_layer": 0.161}, "r2SCAN": {"vacuum_step_hafnia_less_silica_eV": -2.151, "slab_gap_eV": 1.7, "highest_filled_state_shares": {"Si": 0.02, "O": 0.84, "Hf": 0.01, "U": 0.14, "Al": 0.0}, "lowest_empty_state_shares": {"Si": 0.0, "O": 0.09, "Hf": 0.0, "U": 0.9, "Al": 0.0}, "threshold_shift_V": 0.318, "largest_force_left_eV_per_angstrom": 0.076, "dopants": {"Al": {"effective_coordination_number": 4.81, "oxygen_bond_angstrom": 1.838, "share_of_its_oxygens_on_Si": 0.33, "share_of_its_oxygens_on_Hf": 0.22}, "U": {"effective_coordination_number": 4.34, "oxygen_bond_angstrom": 2.008, "share_of_its_oxygens_on_Si": 0.36, "share_of_its_oxygens_on_Hf": 0.43}}, "Si_O_Si_bridges": 36, "oxygens_on_one_Si": 24, "O_O_bonds": 0}, "structure_from_the_learned_potentials": {"cell_angstrom": [10.5, 10.5, 30.0], "elements": "Si O O O O Si O Si O O O O O O O O Si O O O O Si Si O Si Si Si Si O O O O O O O O O Si O O O Si Si O O O Si O Si Si Si Si O O Si O O O O O O O Si Si O O Si Si O Si O O Hf O O O Hf O O Hf O Hf Hf Hf O O O Hf Hf Hf O O O O O O O O O O O Hf O Hf Hf O O O Hf Hf O Hf O Hf O O O O O Hf Hf O O O O O Hf O O O O Hf Hf O Hf O O O O O O O Hf Hf O O O U O U O O O O U O U O Al O O O O Al U O O O O O U O O", "tags": "11111001100110100000000001110111011111111100100110011011011010110000000121211111112121121212121212212222112111111121222221222111221221112222122211111111111111111111111111111", "positions_angstrom": [[9.94, 8.173, 17.399], [6.306, 3.839, 11.057], [6.059, 1.664, 12.473], [8.86, 9.273, 14.431], [4.122, 0.001, 10.432], [8.188, 0.898, 6.819], [1.486, 5.811, 5.17], [2.737, 10.278, 11.233], [10.408, 7.58, 12.208], [5.612, 6.841, 7.166], [10.018, 4.666, 8.429], [8.166, 3.218, 12.793], [6.42, 3.459, 14.732], [2.063, 1.444, 7.79], [9.01, 3.96, 15.212], [3.98, 1.221, 5.841], [5.26, 0.381, 6.412], [0.76, 6.857, 7.485], [5.217, 0.581, 8.012], [10.128, 4.132, 5.923], [8.543, 2.496, 7.145], [6.962, 6.324, 7.965], [1.515, 7.2, 6.079], [6.756, 0.891, 6.007], [4.861, 9.972, 9.121], [2.575, 5.179, 10.959], [9.173, 0.717, 10.578], [6.242, 6.52, 13.476], [9.312, 0.175, 5.844], [2.891, 0.761, 15.422], [10.247, 6.782, 16.653], [2.074, 3.795, 11.642], [3.102, 7.544, 6.293], [6.51, 8.065, 13.93], [7.897, 1.747, 10.549], [2.822, 0.72, 12.576], [6.251, 9.366, 9.702], [2.236, 2.679, 19.98], [1.662, 0.07, 10.049], [10.152, 1.341, 9.393], [6.443, 5.666, 9.328], [7.093, 2.581, 11.671], [1.259, 4.335, 5.883], [4.125, 8.691, 8.428], [1.609, 5.693, 9.755], [7.865, 5.227, 7.099], [2.407, 1.551, 6.16], [8.795, 9.618, 10.31], [7.84, 4.114, 14.109], [0.943, 5.465, 8.306], [9.067, 4.085, 7.178], [7.742, 9.18, 9.141], [5.941, 6.364, 11.875], [0.387, 9.993, 7.709], [10.033, 1.8, 17.353], [2.879, 4.103, 19.456], [1.448, 0.438, 5.464], [9.742, 0.748, 12.078], [1.023, 2.011, 14.033], [7.754, 7.709, 8.398], [7.962, 5.729, 17.043], [8.077, 10.421, 8.164], [5.684, 5.273, 10.693], [2.056, 0.734, 14.015], [0.643, 8.482, 5.526], [5.111, 9.277, 6.087], [0.287, 9.986, 6.086], [4.492, 8.036, 6.971], [2.027, 2.975, 5.426], [0.948, 0.635, 8.71], [1.867, 4.512, 7.386], [8.679, 2.657, 17.758], [8.431, 9.659, 23.292], [5.891, 5.933, 20.624], [4.55, 9.652, 24.778], [5.407, 1.332, 18.82], [9.738, 0.89, 20.64], [8.058, 0.786, 19.442], [8.683, 2.725, 21.081], [1.675, 9.936, 18.924], [0.2, 5.132, 18.85], [4.927, 7.788, 20.543], [0.596, 0.898, 24.389], [9.748, 0.68, 14.058], [7.316, 0.91, 23.008], [8.786, 6.316, 21.21], [5.437, 0.386, 15.08], [5.848, 0.905, 24.402], [7.55, 9.365, 18.944], [3.188, 6.143, 23.298], [3.523, 9.62, 21.011], [1.741, 9.645, 24.816], [5.917, 2.553, 21.052], [4.55, 6.147, 24.779], [3.937, 7.136, 18.913], [1.743, 6.142, 24.816], [2.678, 1.369, 19.09], [6.996, 6.159, 24.83], [1.746, 2.644, 24.815], [1.484, 7.998, 19.586], [4.6, 4.402, 22.814], [0.599, 7.896, 24.393], [4.597, 0.9, 22.817], [0.598, 4.395, 24.392], [2.127, 6.104, 19.529], [0.697, 9.992, 20.709], [4.554, 2.654, 24.771], [2.578, 7.701, 14.66], [7.224, 2.654, 19.461], [10.283, 7.943, 20.816], [8.146, 4.555, 19.328], [4.76, 0.724, 20.674], [5.063, 8.1, 16.119], [9.763, 4.65, 20.671], [9.843, 0.91, 22.805], [3.346, 2.5, 21.204], [9.848, 7.904, 22.809], [4.601, 7.895, 22.82], [9.801, 9.659, 24.763], [5.847, 4.405, 24.404], [8.434, 6.158, 23.298], [7.768, 0.99, 14.532], [7.319, 7.907, 23.012], [6.996, 2.656, 24.824], [6.993, 9.656, 24.821], [9.36, 8.09, 18.993], [4.707, 4.289, 20.71], [6.005, 9.64, 20.431], [2.07, 0.895, 23.001], [9.802, 6.153, 24.771], [5.303, 5.473, 16.954], [8.432, 2.659, 23.293], [3.186, 9.646, 23.299], [8.747, 9.547, 21.12], [6.583, 5.725, 18.549], [6.466, 7.69, 18.979], [9.845, 4.407, 22.808], [2.074, 7.894, 23.008], [7.318, 4.412, 23.013], [2.07, 4.395, 23.002], [3.441, 6.112, 21.17], [9.804, 2.655, 24.765], [5.849, 7.902, 24.406], [3.186, 2.647, 23.294], [5.684, 3.954, 18.962], [2.197, 6.237, 17.372], [0.73, 9.132, 17.357], [2.249, 4.11, 13.78], [0.077, 0.919, 18.643], [3.718, 6.964, 16.573], [7.613, 5.665, 13.774], [0.718, 2.756, 20.509], [6.487, 10.107, 17.258], [2.438, 8.812, 11.829], [1.32, 7.714, 13.265], [3.503, 9.806, 17.775], [4.302, 0.925, 17.004], [3.18, 4.819, 15.568], [4.948, 4.385, 15.481], [2.532, 6.109, 12.308], [3.828, 3.163, 13.749], [8.514, 8.857, 16.98], [5.081, 5.831, 14.36], [6.182, 1.714, 14.173], [7.16, 9.504, 15.349], [0.823, 5.248, 14.104], [9.914, 0.897, 16.078], [0.997, 9.961, 14.024], [4.73, 2.69, 16.46], [4.096, 5.142, 10.395], [9.641, 4.728, 17.066], [0.764, 6.073, 21.057], [0.486, 3.149, 17.041]]}, "structure_after_r2SCAN": {"cell_angstrom": [10.5, 10.5, 30.0], "elements": "Si O O O O Si O Si O O O O O O O O Si O O O O Si Si O Si Si Si Si O O O O O O O O O Si O O O Si Si O O O Si O Si Si Si Si O O Si O O O O O O O Si Si O O Si Si O Si O O Hf O O O Hf O O Hf O Hf Hf Hf O O O Hf Hf Hf O O O O O O O O O O O Hf O Hf Hf O O O Hf Hf O Hf O Hf O O O O O Hf Hf O O O O O Hf O O O O Hf Hf O Hf O O O O O O O Hf Hf O O O U O U O O O O U O U O Al O O O O Al U O O O O O U O O", "tags": "11111001100110100000000001110111011111111100100110011011011010110000000121211111112121121212121212212222112111111121222221222111221221112222122211111111111111111111111111111", "positions_angstrom": [[9.808, 7.787, 17.152], [6.08, 3.614, 10.854], [5.981, 1.453, 12.299], [8.706, 9.066, 14.127], [4.091, -0.012, 10.413], [8.188, 0.898, 6.819], [1.486, 5.811, 5.17], [2.714, 10.163, 11.174], [10.492, 7.363, 11.97], [5.612, 6.841, 7.166], [10.018, 4.666, 8.429], [7.994, 3.119, 12.58], [6.328, 3.208, 14.597], [2.063, 1.444, 7.79], [8.946, 3.618, 14.984], [3.98, 1.221, 5.841], [5.26, 0.381, 6.412], [0.76, 6.857, 7.485], [5.217, 0.581, 8.012], [10.128, 4.132, 5.923], [8.543, 2.496, 7.145], [6.962, 6.324, 7.965], [1.515, 7.2, 6.079], [6.756, 0.891, 6.007], [4.861, 9.972, 9.121], [2.598, 5.068, 10.83], [9.128, 0.704, 10.45], [6.108, 6.281, 13.375], [9.312, 0.175, 5.844], [2.718, 0.438, 15.343], [10.083, 6.384, 16.422], [2.153, 3.627, 11.454], [3.102, 7.544, 6.293], [6.339, 7.852, 13.758], [7.8, 1.651, 10.363], [2.768, 0.565, 12.543], [6.252, 9.371, 9.709], [2.14, 2.292, 19.7], [1.608, -0.003, 10.046], [10.155, 1.371, 9.349], [6.5, 5.601, 9.307], [6.949, 2.425, 11.483], [1.259, 4.335, 5.883], [4.125, 8.691, 8.428], [1.552, 5.686, 9.774], [7.865, 5.227, 7.099], [2.407, 1.551, 6.16], [8.819, 9.581, 10.276], [7.718, 3.902, 13.962], [0.943, 5.465, 8.306], [9.067, 4.085, 7.178], [7.735, 9.171, 9.125], [5.841, 6.117, 11.792], [0.387, 9.993, 7.709], [9.926, 1.414, 17.154], [2.781, 3.715, 19.186], [1.448, 0.438, 5.464], [9.665, 0.811, 11.958], [0.936, 1.802, 13.966], [7.754, 7.709, 8.398], [7.809, 5.319, 16.763], [8.077, 10.421, 8.164], [5.618, 5.114, 10.542], [1.926, 0.498, 13.919], [0.643, 8.482, 5.526], [5.111, 9.277, 6.087], [0.287, 9.986, 6.086], [4.492, 8.036, 6.971], [2.027, 2.975, 5.426], [0.948, 0.635, 8.71], [1.867, 4.512, 7.386], [8.554, 2.246, 17.522], [8.332, 9.244, 23.032], [5.799, 5.534, 20.381], [4.452, 9.237, 24.518], [5.314, 0.991, 18.596], [9.636, 0.489, 20.393], [7.946, 0.396, 19.206], [8.588, 2.334, 20.823], [1.566, 9.53, 18.662], [0.117, 4.773, 18.595], [4.838, 7.399, 20.318], [0.498, 0.482, 24.129], [9.634, 0.494, 13.88], [7.217, 0.495, 22.749], [8.692, 5.906, 20.941], [5.289, 0.117, 14.845], [5.749, 0.49, 24.142], [7.457, 8.969, 18.756], [3.09, 5.728, 23.038], [3.423, 9.216, 20.765], [1.643, 9.23, 24.556], [5.814, 2.157, 20.823], [4.452, 5.732, 24.52], [3.858, 6.76, 18.675], [1.644, 5.727, 24.556], [2.581, 0.971, 18.822], [6.897, 5.744, 24.57], [1.647, 2.229, 24.556], [1.38, 7.605, 19.347], [4.502, 3.987, 22.554], [0.5, 7.48, 24.133], [4.498, 0.485, 22.557], [0.499, 3.98, 24.132], [2.039, 5.725, 19.26], [0.584, 9.586, 20.455], [4.455, 2.239, 24.511], [2.565, 7.575, 14.52], [7.118, 2.258, 19.229], [10.186, 7.532, 20.563], [8.091, 4.172, 19.02], [4.644, 0.335, 20.434], [5.103, 7.758, 16.023], [9.681, 4.249, 20.421], [9.745, 0.494, 22.545], [3.235, 2.098, 20.934], [9.749, 7.489, 22.549], [4.502, 7.48, 22.56], [9.702, 9.244, 24.503], [5.749, 3.99, 24.144], [8.335, 5.743, 23.038], [7.64, 0.77, 14.4], [7.22, 7.492, 22.752], [6.898, 2.241, 24.564], [6.895, 9.241, 24.561], [9.244, 7.69, 18.738], [4.605, 3.898, 20.461], [5.9, 9.263, 20.192], [1.971, 0.48, 22.741], [9.703, 5.738, 24.511], [5.145, 5.097, 16.753], [8.333, 2.244, 23.033], [3.088, 9.231, 23.039], [8.626, 9.123, 20.838], [6.476, 5.343, 18.316], [6.375, 7.311, 18.759], [9.747, 3.992, 22.548], [1.976, 7.479, 22.748], [7.22, 3.997, 22.754], [1.972, 3.98, 22.743], [3.352, 5.712, 20.908], [9.705, 2.24, 24.505], [5.751, 7.487, 24.147], [3.088, 2.232, 23.034], [5.599, 3.575, 18.733], [2.079, 6.039, 17.129], [0.592, 8.744, 17.109], [2.169, 3.877, 13.586], [-0.028, 0.519, 18.422], [3.672, 6.664, 16.37], [7.492, 5.477, 13.744], [0.622, 2.372, 20.229], [6.367, 9.82, 17.032], [2.475, 8.659, 11.728], [1.332, 7.518, 13.1], [3.408, 9.392, 17.538], [4.232, 0.542, 16.797], [3.002, 4.59, 15.395], [4.758, 4.022, 15.235], [2.627, 5.894, 12.25], [3.842, 2.978, 13.723], [8.377, 8.472, 16.718], [4.94, 5.595, 14.251], [6.049, 1.487, 13.995], [7.064, 9.253, 15.133], [0.733, 5.037, 13.832], [9.805, 0.494, 15.895], [0.855, 9.747, 13.805], [4.578, 2.344, 16.278], [4.052, 5.091, 10.142], [9.497, 4.348, 16.881], [0.684, 5.662, 20.799], [0.365, 2.764, 16.869]]}, "run_times": ["melt and quench of 2 cells with the learned potential PET-MAD, 64 runs (173 atoms): 2,999 to 6,741 s each on 4 vCPUs (AMD EPYC, Intel Xeon).", "r²SCAN relaxation, 126 runs (173 atoms): 633 to 6,068 s each on 16 vCPUs (AMD EPYC, Intel Xeon).", "HSE06 single point, 4 runs (173 atoms): 687 to 966 s each on 16 vCPUs (AMD EPYC, Intel Xeon)."]}